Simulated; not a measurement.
{"formula": "Pb2Zn3(PO4)2(TeO3)2", "space_group": "P2_1/c", "property": "band gap", "method": {"name": "HSE06, without phonons or spin–orbit coupling, but for the values that name the coupling", "program": "dft", "known_error": "In our tests on 56 compounds of Tl, Pb or Bi, HSE06 without spin–orbit coupling missed the measured gap by 0.5 eV on average, and was usually too wide."}, "notes": ["The change that spin–orbit coupling makes to the gap is from HSE06 made self-consistent with it.", "HSE06's band edges weren't searched for again with the coupling, so its gap with that may really be narrower.", "In our tests on 16 gaps under 4 eV, HSE06 with the coupling was 0.2 eV narrower than measured on average, and it can be 1 eV narrower in an ionic crystal.", "Coordinates of k are in the reciprocal axes of the conventional cell."], "caution": "The crystal's structure or ground state is in some doubt; see the notes after the results.", "structure": {"cell": {"a": 5.272, "b": 7.886, "c": 15.246, "beta": 89.62}, "sites": [["Pb", "4e", 0.4996, 0.0545, 0.1969], ["Zn", "2a", 0, 0, 0], ["Zn", "4e", 0.0124, 0.1149, 0.6149], ["P", "4e", 0.0385, 0.2436, 0.8064], ["Te", "4e", 0.4892, 0.2219, 0.4872], ["O", "4e", 0.0911, 0.1037, 0.8741], ["O", "4e", 0.1539, 0.0869, 0.3379], ["O", "4e", 0.1906, 0.1985, 0.721], ["O", "4e", 0.2449, 0.7555, 0.7133], ["O", "4e", 0.2473, 0.736, 0.4311], ["O", "4e", 0.2913, 0.1122, 0.0491], ["O", "4e", 0.297, 0.0456, 0.5409]], "relaxed_in": "r²SCAN", "starting_structure": "a measured one from the Crystallography Open Database"}, "values": {"band_gap_eV": 4.24, "gap_type": "indirect", "valence_top_at": "Γ", "conduction_bottom_at": "zone-boundary point k = (0.5, 0, 0)", "least_direct_gap_eV": 4.41, "least_direct_gap_at": "zone-boundary point k = (0.5, 0, 0)", "band_gap_with_spin_orbit_eV": 4.07, "least_direct_gap_with_spin_orbit_eV": 4.24}, "ground_state": {"method": "r²SCAN", "program": "dft", "energy_above_hull_meV_per_atom": 0, "band_gap_eV": 3.4, "band_gap_with_spin_orbit_eV": 3.24, "magnetic_order": "none"}, "notes_on_the_results": {"notes": ["The remaining notes are on the crystal's structure and ground state.", "The ground state's band edges weren't searched for again with spin–orbit coupling, so its gap with that may be too wide."]}, "run_times": {"this_property": ["HSE06 single point with band energies, 2 runs (46 atoms, 8 k-points): 35 s (bands at 1 k-point) and 45 s (bands at 4 k-points) on 16 vCPUs (AMD EPYC).", "HSE06+SOC single point with band energies (46 atoms, 8 k-points, bands at 1 k-point): 3.0 min on 32 vCPUs (AMD EPYC).", "Together these used 1.9 vCPU-hours."]}}